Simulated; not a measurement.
{"formula": "Rb3Sr2UTe6", "space_group": "C2/m", "property": "orbital make-up of the electronic states", "method": {"name": "r²SCAN+rVV10, with Löwdin's projections of the states", "program": "our DFT code", "known_error": "In our tests on 61 crystals, our DFT code and VASP agreed within 0.05 eV on a centre and 1 point on a share nine times in ten, but another choice of orbitals often changes a share by 10 to 60% of itself, and typically moves a centre by 0.1 eV, or by 0.3 for an early metal's d and 0.7 for a metal's p."}, "notes": ["Our DFT code projects the states on free atoms' orbitals, made orthogonal by Löwdin's method, and our own script averages over energy, so counts and shares are approximate.", "A shell's centre is the mean energy of the middle 80% of its filled states, over all its element's atoms, and its marks are the means around their 10% and 90% points. Its count includes its share of the bonds, so a formally empty shell has one too.", "Energies are from the valence-band top, and states are counted down to −12 eV, or −17 for Rb 4p, U 6d, Te 5s and Te 5p. A shell may have gaps between its marks, so its centre is a mean and needn't be a level. Weight in a distant band can pull a mark far out, and the centre too.", "In reality the 5f states of U are much changed by spin–orbit coupling and by correlation, which are left out, so their figures are only a rough guide.", "The shares of the highest filled and the lowest empty state are means over any states that are degenerate with them. Those within 0.3 eV can differ, since a flatter band nearby can outweigh that state.", "The rest of the states lies in shells that aren't named, such as most elements' outer s, or in no orbital, as between the atoms. Most metals' empty p shells aren't projected on, so their neighbours' counts and shares take in part of that weight.", "The empty d shell of Sr is projected on for the shares, and not for the counts.", "The d shells of Sr and U are wide enough to take in part of the neighbours' states, so their weight in the filled states can be too high.", "These states are calculated without spin–orbit coupling, which would split Rb 4p and Te 5p.", "The remaining notes are on the crystal's structure and ground state.", "A partly filled 5f shell has several states in r²SCAN, and a calculation can end in one that is up to 0.1 eV per atom above the lowest, with another gap and another ranking of the magnetic orders.", "The ground state's moments on uranium are the spins alone, without the orbital moments that spin–orbit coupling brings. The real moments on uranium, and their order, may be quite different, or they may vanish.", "With moments on an open 5f shell, the gap in r²SCAN+rVV10 was typically one to two thirds of HSE06's in our tests, both without spin–orbit coupling, which may narrow them.", "r²SCAN+rVV10 can choose the wrong magnetic order, or give one to a crystal that really has none."], "structure": {"cell": {"a": 8.129, "b": 14.054, "c": 8.801, "beta": 107.92}, "sites": [["Rb", "2a", 0, 0, 0], ["Rb", "4g", 0, 0.3245, 0], ["Sr", "4h", 0, 0.1655, 0.5], ["U", "2d", 0, 0.5, 0.5], ["Te", "4i", 0.2668, 0, 0.7098], ["Te", "8j", 0.2214, 0.347, 0.7063]], "relaxed_in": "r²SCAN+rVV10", "starting_structure": "a calculated one from the Alexandria database"}, "values": {"filled_shells": {"Rb 4p": {"electrons_per_atom": 6.0, "centre_eV": -10.64, "lower_mark_eV": -10.8, "upper_mark_eV": -10.3}, "U 6d": {"electrons_per_atom": 2.6, "centre_eV": null, "lower_mark_eV": null, "upper_mark_eV": -1.1}, "U 5f": {"electrons_per_atom": 2.9, "centre_eV": -0.45, "lower_mark_eV": -0.9, "upper_mark_eV": -0.2}, "Te 5s": {"electrons_per_atom": 1.8, "centre_eV": -9.41, "lower_mark_eV": -10.1, "upper_mark_eV": -9.2}, "Te 5p": {"electrons_per_atom": 4.9, "centre_eV": -1.0, "lower_mark_eV": -2.0, "upper_mark_eV": -0.2}}, "shares_within_0.3_eV_of_the_valence_band_top_percent": {"Te 5p": 71, "U 5f": 22, "Sr 4d": 4, "the rest": 2}, "shares_within_0.3_eV_of_the_conduction_band_bottom_percent": {"U 5f": 61, "Te 5p": 31, "Sr 4d": 3, "Te 5s": 1, "the rest": 3}, "shares_of_the_highest_filled_state_percent": {"Te 5p": 96, "Sr 4d": 1, "the rest": 3}, "shares_of_the_lowest_empty_state_percent": {"U 5f": 70, "Te 5p": 20, "Sr 4d": 4, "Te 5s": 2, "the rest": 4}}, "ground_state": {"method": "r²SCAN+rVV10", "program": "our DFT code", "energy_above_hull_meV_per_atom": 0, "magnetic_order": "antiferromagnetic"}, "notes_on_the_results": {"notes": ["Part of U 6d lies far down, among the s bands, which pull its lower mark down to −9.5 eV, and can pull its centre too, which comes out at −2.55 eV, so neither is given as a value.", "The highest energy at which Rb 4p holds most of the states is −10.51 eV, and the next band begins 0.40 eV above that."]}, "run_times": {"this_property": ["Our DFT code, r²SCAN+rVV10 single point with density of states, 2 runs (24 atoms, 3×3×3 k-mesh, 196-point k-mesh for the density of states, spin-polarised): 5.9 to 6.0 min each on 16 vCPUs (Intel Xeon).", "Of these, the runs added for the analysis of the shells (methods run: r²SCAN+rVV10) used 97 vCPU-minutes.", "Of these, the runs added for the analysis of the band edges (methods run: r²SCAN+rVV10) used 94 vCPU-minutes.", "A calculation may also rest on runs that weren't added for it."]}}